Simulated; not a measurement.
{"formula": "CdO", "space_group": "Fm-3m", "property": "point defect", "of": {"defect": "Li on Cd's site"}, "method": {"name": "HSE06 supercell at one k-point, with the atoms relaxed from where r²SCAN left them after a search in PBEsol, and corrected for its size, with r²SCAN's changes of energy in a larger supercell of 128 atoms", "program": "VASP 6.6.1, with our DFT code for the band gap and the permittivities, our DFT code for the step to the valence-band top, and pydefect 0.10.1 for the correction", "known_error": "Only two deep acceptors' levels were checked, which were 0.06 and 0.13 eV deeper than measured; those tests had no larger supercell, no relaxation in the hybrid and no host whose gap r²SCAN closes. Any check of this hybrid's levels against measurement, here or in the notes, used r²SCAN's step from the supercell's highest filled level to the valence-band top. None was repeated with the hybrid's own step, which is used here. That step is calculated in our DFT code, and is taken to be the same in VASP."}, "notes": ["This Li has no valence electron left to give once the defect's charge is −1, so at +1 the further holes are on the host's atoms. Only the nearest neighbours are listed, so longer bonds may be left out.", "The remaining notes are on the crystal's structure and ground state.", "The gap of an oxide of Zn, Cd, In or tetravalent Sn in r²SCAN is often half the real one."], "caution": "The crystal's structure or ground state is in some doubt; see the notes after the results.", "values": {"host_band_gap_eV": 0.9, "stable_charges": [1, -1], "further_charges_may_be_stable": true, "transition_levels": [{"charges": "+1/-1", "above_valence_band_eV": 0.14, "below_conduction_band_eV": 0.76}]}, "structure": {"cell": {"a": 4.706}, "sites": [["Cd", "4a", 0, 0, 0], ["O", "4b", 0.5, 0.5, 0.5]], "relaxed_in": "r²SCAN", "starting_structure": "a measured one from the Crystallography Open Database"}, "ground_state": {"method": "r²SCAN", "program": "our DFT code", "energy_above_hull_meV_per_atom": 0, "magnetic_order": "none"}, "notes_on_the_results": {"notes": ["Charges from +1 to −1 were calculated, in a supercell of 54 atoms whose images lie 10.0 Å apart. There, at one mean-value k-point, away from Γ, VASP relaxed ten defect structures with PBEsol, and then, with r²SCAN, the best at each charge that the defect held. A relaxation stops, often at its first step in the second functional, once it is predicted to gain under 4 meV more in the first or 8 meV in the second, and that gain is counted. One that runs out of steps may have up to 50 meV left. The size correction (after Kumagai and Oba) uses a static permittivity of 17.4. That permittivity may not be converged.", "VASP then relaxed the perfect cell and two of the defect's structures in HSE06, on the same lattice. The perfect cell's atoms hardly moved. The valence-band top is the perfect cell's highest level, moved by HSE06's own step from its k-point to the true top, and the gap of 0.9 eV is HSE06's by our DFT code. The step from the perfect cell's highest filled level to the valence-band top is 0.07 eV, by two HSE06 runs in our DFT code on r²SCAN's structures: the perfect supercell at its one k-point, and the crystal's own cell on a k-mesh. Having only one k-point shifts that level, usually downwards through the exact exchange, and counting the step from it cancels that error.", "With r²SCAN, VASP also relaxed the states that are stable or nearly so in a larger supercell, of 128 atoms whose images lie 13.3 Å apart, and corrected them likewise. That changed their energies by +0.04 eV at +1 and 0.00 eV at −1. HSE06 wasn't run in that cell, and its energies at those charges are given the same changes.", "As the Fermi level rises through the gap, the defect's charge goes from +1 to −1. (+1/−1) lies 0.14 eV above the valence-band top and 0.76 eV below the conduction-band bottom. It takes more than one electron at once, but there the charge 0 lies 0.09 eV higher by a hydrogen-like estimate, so near that a negative U isn't shown.", "Counting from the valence-band top, the study from r²SCAN's energies, in the same gap, has (+1/−1) at 0.08 eV. That study's figures are by VASP.", "At a charge of −1, it has 6 O at 2.33 to 2.40 Å, where Cd had 6 O at 2.35 Å. At a charge of +1, it has 5 O at 1.97 to 2.52 Å, where Cd had 6 O at 2.35 Å (of which 1 O is now 2.60 Å away), and lies 0.4 Å off the site, and 2 O atoms have moved 0.9 Å towards the defect's site, and two O have formed a bond of 1.53 Å.", "The defect's own relaxation in HSE06 gained 0.03 eV at +1 and 0.00 eV at −1.", "The remaining notes are on the crystal's structure and ground state.", "Learned potentials relaxed some other structures of this formula and put them higher, and DFT didn't calculate them, so one may still be lower."]}, "run_times": {"this_property": ["Our DFT code, r²SCAN single point, 2 runs (2 atoms): 4 s (7×7×7 k-mesh) and 4 s (11×11×11 k-mesh) on 4 vCPUs (AMD EPYC).", "Our DFT code, r²SCAN single point with band energies, 3 runs (2 atoms): from 6 s (10×10×10 k-mesh, bands at 5 k-points) to 7 s (10×10×10 k-mesh, bands at 146 k-points) on 4 vCPUs (Intel Xeon), summing to 19 s.", "Our DFT code, HSE06 single point (2 atoms, 8×8×8 k-mesh): 4 s on 16 vCPUs (AMD EPYC).", "Our DFT code, r²SCAN DFPT Γ-point phonons, permittivity and Born charges with their ground state (2 atoms, 10×10×10 k-mesh, further k-points of its own for the field's response): 27 s on 4 vCPUs (Intel Xeon).", "pydefect, finite-size charge corrections, 14 runs: 2 to 3 s each on 4 vCPUs, summing to 35 s.", "Our DFT code, HSE06 single point of the perfect supercell for the step to the valence-band top (54 atoms, 1 k-point): 12 s on 16 vCPUs (Intel Xeon).", "Our DFT code, HSE06 single point with band edges for the step to the valence-band top (2 atoms, 891 k-points): 7 s on 16 vCPUs (Intel Xeon).", "Its runs, timed or not, include those on the perfect crystal, and the semilocal search for the defect's structures."]}}